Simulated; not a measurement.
{"material": "TiPdGe on SiGe(110)", "family": "metallic compounds on silicon and germanium", "design": {"semiconductor": "SiGe", "face": "(110)", "contact": "TiPdGe"}, "name": "TiPdGe on SiGe(110)", "semiconductor": "SiGe", "semiconductor_face": "(110)", "contact": "TiPdGe", "contact_structure": "relaxed from COD 8102974", "contact_space_group": "P-62m", "spin": "none, so any magnetic order is left out", "terminating_element": null, "segregated_element": null, "method": "Periodic cells of alternating semiconductor and contact, each with two interfaces and its own orientation of the contact, which takes the strain. The learned potential PET-MAD chose each cell's endings and arrangement. Our DFT code then relaxed all but the semiconductor's middle in r²SCAN (PAW, 480 eV). A barrier joins r²SCAN's Fermi level to the bulk's HSE06 band edges through the electrostatic potential in that middle, with spin–orbit coupling in the valence edge. It and the interface energy are means of the cell's two interfaces. The interface energy is against the bulk semiconductor and the strained contact, whose strain energy is the learned potential's, at the chemical potentials given, which are in the middle of any range that is left free, and against the pure element for any added atoms. That with no reservoir has each cell at the potentials that favour it least, of those that the two crystals allow. A relaxation has settled once its forces are under 0.12 eV/Å and the next step promises under 0.03 eV, or once they are under 0.35 eV/Å and two steps have gained under 0.03 eV.", "check_against_measurements": {"summary": "This method failed its comparison with measurements on such contacts. Against published barriers of 12 compound contacts on Si and Ge, half of them sputtered nitrides and most with one reading, it was 0.30 eV off (root mean square). The difference between two contacts was 0.36 eV off, which is worse than the 0.26 eV of predicting none, and had the right sign in only 7 of 18 pairs that differ by 0.2 eV or more. Three of the nitrides, including the worst miss, had an amorphous layer at the interface, which the calculation lacks, but it fails without them too. SiGe and interface energies are unchecked. So these values are this method's, and aren't known to be a real contact's.", "properties": {}}, "notes": ["with one cell, the barrier is that of the arrangement found, and another search could give a different one", "every interface is clean and at 0 K; the search lets the outer 3 to 4 Å of each crystal mix, which for a reactive metal can take up most or all of the contact, as that may be only 11 Å thick", "the search is short and can miss the lowest arrangement, and the barriers have no image lowering or band bending", "the k-mesh is shifted to leave out the zone's centre, so states at a band's very edge aren't sampled; a negative barrier means that the Fermi level lies in the band, and its size is rough", "VASP supplied the band edges' small steps from the k-mesh to the true extrema, and the spin–orbit shift", "SiGe is an ordered crystal, which stands for the alloy with equal parts"], "electron_barrier_eV": 0.68, "hole_barrier_eV": 0.36, "hse06_band_gap_eV": 1.03, "interface_energy_J_per_m2": 0.89, "interface_energy_with_no_reservoir_J_per_m2": 1.3, "values_are": "means over the cells", "cells_without_a_result": 0, "barrier_standard_error_eV": 0.14, "barrier_standard_error_is": "from the 0.14 eV by which such a contact's cells usually scatter", "chemical_potentials_against_the_elements_eV": {"Si": 0.01, "Ge": 0.01, "Ti": -1.08, "Pd": -1.08}, "cells": [{"contact_face": "(11-20)", "contact_strains_percent": [5.6, -2.9], "area_angstrom2": 87.0, "formula": "Ge70Pd22Si53Ti26", "electron_barrier_eV": 0.68, "hole_barrier_eV": 0.36, "interface_energy_J_per_m2": 0.89, "rough_electron_barriers_at_the_semiconductors_upper_and_lower_faces_from_the_field_in_its_middle_eV": [0.61, 0.75], "k_mesh": [4, 2, 1], "largest_force_eV_per_angstrom": 0.097, "relaxation_settled": true, "thickest_mixed_layer_angstrom": 1.4, "contact_atoms": 66, "contact_atoms_over_3.6_angstrom_from_the_semiconductors": 37, "structure_from_the_learned_potential": {"lattice_angstrom": [[7.841, 0.0, 0.0], [0.0, 11.089, 0.0], [-0.011, -0.136, 37.288]], "species": ["Pd", "Pd", "Pd", "Pd", "Ge", "Ge", "Ge", "Ge", "Ge", "Ge", "Ti", "Ti", "Ti", "Ti", "Ti", "Ti", "Pd", "Pd", "Si", "Pd", "Pd", "Si", "Si", "Ge", "Ge", "Si", "Si", "Ge", "Ge", "Ge", "Ge", "Si", "Si", "Si", "Si", "Ge", "Ge", "Si", "Si", "Ge", "Ge", "Si", "Si", "Ge", "Ge", "Si", "Si", "Si", "Si", "Ge", "Ge", "Ge", "Ge", "Si", "Si", "Si", "Si", "Ge", "Ge", "Ge", "Ge", "Si", "Si", "Si", "Si", "Ge", "Ge", "Ge", "Ge", "Si", "Si", "Si", "Si", "Ge", "Ge", "Ge", "Ge", "Si", "Si", "Si", "Si", "Ge", "Ge", "Ge", "Ge", "Si", "Si", "Si", "Si", "Ge", "Ge", "Ge", "Ge", "Si", "Si", "Si", "Si", "Ge", "Ge", "Ge", "Ge", "Ge", "Ge", "Si", "Si", "Ge", "Ge", "Si", "Si", "Si", "Si", "Ge", "Ge", "Si", "Si", "Ge", "Ge", "Ti", "Ti", "Ge", "Ge", "Si", "Si", "Ge", "Ge", "Si", "Si", "Ti", "Ti", "Ti", "Ti", "Pd", "Pd", "Ti", "Ti", "Pd", "Pd", "Pd", "Pd", "Ge", "Ge", "Ge", "Ge", "Ge", "Ge", "Ti", "Ti", "Ti", "Ti", "Ti", "Ti", "Pd", "Pd", "Pd", "Pd", "Pd", "Pd", "Ge", "Ge", "Ge", "Ge", "Ge", "Ge", "Ti", "Ti", "Ti", "Ti", "Ti", "Ti", "Pd", "Pd"], "cartesian_positions_angstrom": [[7.842, 5.686, -15.946], [3.925, 5.66, -15.923], [0.002, 8.424, -15.92], [3.921, 8.451, -15.889], [0.009, 10.745, -15.35], [0.01, 3.383, -15.212], [3.93, 10.794, -15.178], [3.929, 3.356, -15.064], [1.974, 7.051, -15.034], [5.876, 7.055, -15.033], [5.917, 1.512, -14.616], [1.94, 1.512, -14.615], [1.937, 9.566, -13.834], [5.92, 9.568, -13.834], [5.901, 4.614, -13.796], [1.957, 4.616, -13.797], [0.006, 7.076, -13.286], [3.928, 6.891, -13.218], [0.011, 0.296, -13.064], [3.924, 0.683, -12.87], [0.003, 2.648, -12.831], [5.447, 2.496, -12.133], [2.403, 2.499, -12.132], [0.004, 4.96, -11.969], [3.93, 4.56, -11.919], [5.872, 7.837, -11.89], [1.981, 7.837, -11.889], [3.928, 9.498, -11.865], [0.008, 9.445, -11.671], [2.016, 1.405, -9.939], [5.839, 1.406, -9.938], [3.927, 11.01, -9.902], [0.005, 11.132, -9.87], [3.925, 5.529, -9.736], [0.005, 5.589, -9.7], [5.871, 6.92, -9.674], [1.981, 6.92, -9.674], [1.971, 2.716, -7.9], [5.877, 2.716, -7.9], [0.006, 9.776, -7.856], [3.926, 9.747, -7.841], [5.885, 8.384, -7.811], [1.965, 8.384, -7.811], [0.005, 4.09, -7.852], [3.926, 4.104, -7.832], [0.002, 0.014, -5.869], [0.002, 5.523, -5.9], [3.922, 0.016, -5.874], [3.923, 5.537, -5.892], [5.89, 6.932, -5.888], [5.886, 1.39, -5.89], [1.959, 6.933, -5.888], [1.962, 1.39, -5.89], [1.96, 2.772, -3.921], [1.96, 8.317, -3.921], [5.881, 2.772, -3.921], [5.881, 8.317, -3.921], [0.0, 9.703, -3.921], [0.0, 4.158, -3.921], [3.921, 9.703, -3.921], [3.921, 4.158, -3.921], [3.921, 5.545, -1.96], [3.921, 0.0, -1.96], [0.0, 5.545, -1.96], [0.0, 0.0, -1.96], [1.96, 1.386, -1.96], [1.96, 6.931, -1.96], [5.881, 1.386, -1.96], [5.881, 6.931, -1.96], [5.881, 8.317, 0.0], [5.881, 2.772, 0.0], [1.96, 8.317, 0.0], [1.96, 2.772, 0.0], [3.921, 4.158, 0.0], [3.921, 9.703, 0.0], [0.0, 4.158, 0.0], [0.0, 9.703, 0.0], [0.0, 0.0, 1.96], [0.0, 5.545, 1.96], [3.921, 0.0, 1.96], [3.921, 5.545, 1.96], [5.881, 6.931, 1.96], [5.881, 1.386, 1.96], [1.96, 6.931, 1.96], [1.96, 1.386, 1.96], [1.96, 2.772, 3.921], [1.96, 8.317, 3.921], [5.881, 2.772, 3.921], [5.881, 8.317, 3.921], [0.0, 9.703, 3.921], [0.0, 4.158, 3.921], [3.921, 9.703, 3.921], [3.921, 4.158, 3.921], [3.916, 5.633, 5.81], [3.918, -0.075, 5.93], [-0.004, 5.633, 5.81], [-0.003, -0.075, 5.93], [1.959, 1.326, 5.867], [1.958, 6.996, 5.937], [5.879, 1.326, 5.867], [5.878, 6.996, 5.938], [0.0, 4.21, 7.681], [3.921, 4.21, 7.681], [1.96, 2.868, 7.696], [5.88, 2.868, 7.696], [3.914, 9.641, 7.961], [-0.007, 9.641, 7.961], [5.873, 8.217, 8.061], [1.952, 8.216, 8.061], [3.911, 0.287, 9.633], [-0.01, 0.288, 9.633], [1.952, 1.65, 9.754], [5.872, 1.651, 9.754], [3.913, 5.346, 9.778], [-0.008, 5.346, 9.778], [1.954, 6.852, 10.142], [5.875, 6.852, 10.142], [5.87, 4.072, 11.081], [1.95, 4.072, 11.081], [-0.005, 10.893, 11.928], [3.916, 10.894, 11.929], [1.951, 1.701, 12.496], [5.869, 1.702, 12.496], [-0.01, 5.103, 12.503], [3.91, 5.104, 12.503], [-0.008, 8.588, 12.56], [3.913, 8.588, 12.56], [1.952, 6.963, 12.865], [5.873, 6.963, 12.865], [5.874, 10.13, 13.723], [1.954, 10.13, 13.723], [-0.012, 1.39, 13.877], [3.909, 1.389, 13.88], [1.954, 3.827, 13.897], [5.872, 3.828, 13.897], [-0.008, 5.513, 14.942], [3.911, 5.512, 14.942], [-0.01, 8.354, 14.914], [3.912, 8.356, 14.915], [-0.004, 10.683, 15.62], [3.916, 10.683, 15.626], [3.916, 3.17, 15.651], [-0.005, 3.171, 15.644], [1.951, 6.932, 15.655], [5.873, 6.929, 15.655], [1.956, 1.382, 16.128], [5.875, 1.382, 16.127], [5.876, 4.582, 17.066], [1.954, 4.582, 17.065], [5.876, 9.28, 17.044], [1.954, 9.28, 17.044], [-0.011, 6.948, 17.341], [3.91, 6.949, 17.335], [-0.01, 2.809, 18.058], [3.91, 2.815, 18.072], [-0.01, 11.058, 18.042], [3.91, 11.054, 18.054], [5.864, 1.387, 18.845], [1.959, 1.388, 18.846], [-0.002, 5.093, 18.933], [3.918, 5.109, 18.935], [-0.002, 8.78, 18.943], [3.918, 8.761, 18.949], [5.884, 6.936, 19.464], [1.951, 6.936, 19.464], [5.833, 10.151, 20.206], [2.001, 10.152, 20.206], [5.853, 3.716, 20.248], [1.981, 3.717, 20.248], [-0.01, 1.419, 20.467], [3.912, 1.436, 20.522]]}, "structure_relaxed_in_r2scan": {"lattice_angstrom": [[7.841, 0.0, 0.0], [0.0, 11.089, 0.0], [-0.006, -0.198, 37.327]], "species": ["Pd", "Pd", "Pd", "Pd", "Ge", "Ge", "Ge", "Ge", "Ge", "Ge", "Ti", "Ti", "Ti", "Ti", "Ti", "Ti", "Pd", "Pd", "Si", "Pd", "Pd", "Si", "Si", "Ge", "Ge", "Si", "Si", "Ge", "Ge", "Ge", "Ge", "Si", "Si", "Si", "Si", "Ge", "Ge", "Si", "Si", "Ge", "Ge", "Si", "Si", "Ge", "Ge", "Si", "Si", "Si", "Si", "Ge", "Ge", "Ge", "Ge", "Si", "Si", "Si", "Si", "Ge", "Ge", "Ge", "Ge", "Si", "Si", "Si", "Si", "Ge", "Ge", "Ge", "Ge", "Si", "Si", "Si", "Si", "Ge", "Ge", "Ge", "Ge", "Si", "Si", "Si", "Si", "Ge", "Ge", "Ge", "Ge", "Si", "Si", "Si", "Si", "Ge", "Ge", "Ge", "Ge", "Si", "Si", "Si", "Si", "Ge", "Ge", "Ge", "Ge", "Ge", "Ge", "Si", "Si", "Ge", "Ge", "Si", "Si", "Si", "Si", "Ge", "Ge", "Si", "Si", "Ge", "Ge", "Ti", "Ti", "Ge", "Ge", "Si", "Si", "Ge", "Ge", "Si", "Si", "Ti", "Ti", "Ti", "Ti", "Pd", "Pd", "Ti", "Ti", "Pd", "Pd", "Pd", "Pd", "Ge", "Ge", "Ge", "Ge", "Ge", "Ge", "Ti", "Ti", "Ti", "Ti", "Ti", "Ti", "Pd", "Pd", "Pd", "Pd", "Pd", "Pd", "Ge", "Ge", "Ge", "Ge", "Ge", "Ge", "Ti", "Ti", "Ti", "Ti", "Ti", "Ti", "Pd", "Pd"], "cartesian_positions_angstrom": [[7.843, 5.731, -15.922], [3.923, 5.68, -15.904], [0.002, 8.444, -15.932], [3.923, 8.48, -15.89], [0.002, 10.747, -15.373], [0.002, 3.429, -15.206], [3.923, 10.833, -15.276], [3.923, 3.375, -14.989], [1.979, 7.082, -15.045], [5.867, 7.082, -15.044], [5.951, 1.526, -14.647], [1.895, 1.526, -14.647], [1.986, 9.668, -13.828], [5.86, 9.668, -13.828], [5.906, 4.653, -13.748], [1.939, 4.653, -13.749], [0.002, 7.138, -13.264], [3.923, 6.884, -13.214], [0.002, 0.335, -13.101], [3.923, 0.728, -13.018], [0.002, 2.651, -12.814], [5.427, 2.463, -12.15], [2.419, 2.463, -12.15], [0.002, 4.975, -11.959], [3.923, 4.524, -11.898], [5.836, 7.789, -11.941], [2.009, 7.789, -11.941], [3.923, 9.602, -11.892], [0.002, 9.449, -11.766], [2.011, 1.368, -9.959], [5.833, 1.368, -9.959], [3.922, 10.968, -9.831], [0.001, 11.078, -9.864], [3.922, 5.519, -9.722], [0.002, 5.608, -9.691], [5.857, 6.937, -9.686], [1.987, 6.937, -9.686], [1.965, 2.701, -7.911], [5.878, 2.701, -7.911], [0.001, 9.75, -7.843], [3.921, 9.734, -7.788], [5.877, 8.373, -7.795], [1.966, 8.373, -7.795], [0.001, 4.085, -7.862], [3.922, 4.09, -7.828], [0.001, 0.013, -5.869], [0.001, 5.51, -5.903], [3.921, 0.03, -5.853], [3.921, 5.526, -5.892], [5.889, 6.917, -5.883], [5.888, 1.394, -5.891], [1.954, 6.917, -5.883], [1.956, 1.394, -5.891], [1.96, 2.772, -3.921], [1.96, 8.317, -3.921], [5.881, 2.772, -3.921], [5.881, 8.317, -3.921], [0.0, 9.703, -3.921], [0.0, 4.158, -3.921], [3.921, 9.703, -3.921], [3.921, 4.158, -3.921], [3.921, 5.545, -1.96], [3.921, 0.0, -1.96], [0.0, 5.545, -1.96], [0.0, 0.0, -1.96], [1.96, 1.386, -1.96], [1.96, 6.931, -1.96], [5.881, 1.386, -1.96], [5.881, 6.931, -1.96], [5.881, 8.317, 0.0], [5.881, 2.772, 0.0], [1.96, 8.317, 0.0], [1.96, 2.772, 0.0], [3.921, 4.158, 0.0], [3.921, 9.703, 0.0], [0.0, 4.158, 0.0], [0.0, 9.703, 0.0], [0.0, 0.0, 1.96], [0.0, 5.545, 1.96], [3.921, 0.0, 1.96], [3.921, 5.545, 1.96], [5.881, 6.931, 1.96], [5.881, 1.386, 1.96], [1.96, 6.931, 1.96], [1.96, 1.386, 1.96], [1.96, 2.772, 3.921], [1.96, 8.317, 3.921], [5.881, 2.772, 3.921], [5.881, 8.317, 3.921], [0.0, 9.703, 3.921], [0.0, 4.158, 3.921], [3.921, 9.703, 3.921], [3.921, 4.158, 3.921], [3.92, 5.648, 5.779], [3.92, -0.079, 5.935], [-0.0, 5.648, 5.779], [-0.001, -0.078, 5.935], [1.96, 1.324, 5.878], [1.96, 7.01, 5.936], [5.88, 1.324, 5.878], [5.88, 7.01, 5.936], [-0.001, 4.229, 7.628], [3.919, 4.229, 7.629], [1.959, 2.894, 7.683], [5.88, 2.894, 7.683], [3.919, 9.653, 7.98], [-0.002, 9.653, 7.98], [5.879, 8.228, 8.068], [1.959, 8.228, 8.068], [3.919, 0.314, 9.645], [-0.002, 0.314, 9.645], [1.959, 1.691, 9.761], [5.88, 1.691, 9.761], [3.918, 5.327, 9.712], [-0.002, 5.326, 9.712], [1.958, 6.832, 10.159], [5.88, 6.832, 10.159], [5.878, 4.162, 11.103], [1.958, 4.162, 11.103], [-0.002, 10.859, 11.941], [3.918, 10.859, 11.941], [1.957, 1.715, 12.487], [5.878, 1.715, 12.487], [-0.003, 5.103, 12.545], [3.918, 5.102, 12.546], [-0.002, 8.552, 12.55], [3.918, 8.552, 12.55], [1.958, 6.947, 12.886], [5.879, 6.947, 12.886], [5.878, 10.093, 13.707], [1.958, 10.093, 13.707], [-0.004, 1.357, 13.874], [3.917, 1.357, 13.874], [1.956, 3.795, 13.93], [5.878, 3.795, 13.93], [-0.003, 5.481, 14.971], [3.918, 5.483, 14.972], [-0.003, 8.332, 14.899], [3.918, 8.329, 14.899], [-0.003, 10.647, 15.633], [3.918, 10.645, 15.63], [3.917, 3.137, 15.678], [-0.003, 3.135, 15.678], [1.956, 6.925, 15.711], [5.879, 6.925, 15.711], [1.961, 1.342, 16.131], [5.875, 1.343, 16.131], [5.88, 4.553, 17.101], [1.954, 4.553, 17.1], [5.877, 9.24, 17.079], [1.957, 9.24, 17.08], [-0.004, 6.911, 17.388], [3.917, 6.913, 17.386], [-0.003, 2.802, 18.095], [3.917, 2.811, 18.098], [-0.003, 11.033, 18.056], [3.917, 11.033, 18.053], [5.87, 1.361, 18.856], [1.965, 1.361, 18.857], [-0.003, 5.071, 18.995], [3.917, 5.08, 18.995], [-0.003, 8.762, 18.971], [3.917, 8.752, 18.974], [5.876, 6.932, 19.532], [1.959, 6.932, 19.532], [5.835, 10.148, 20.216], [2.0, 10.148, 20.216], [5.842, 3.651, 20.328], [1.992, 3.652, 20.328], [-0.004, 1.397, 20.519], [3.917, 1.459, 20.555]]}}], "notes_on_the_results": {"notes": ["the search could add or remove atoms at the chemical potentials given, as if from a reservoir, and the interface energy includes what that gained; had the two crystals been their only source, with pure elements left over, the same cells would give 1.30 J/m², or less if those elements reacted in turn"]}, "run_times": ["structure search with the learned potential PET-MAD (171 atoms): 673 s on 16 vCPUs (AMD EPYC).", "r²SCAN relaxation in our DFT code (171 atoms): 299 s on 16 vCPUs (Intel Xeon).", "r²SCAN single point in our DFT code (171 atoms): 1,245 s on 16 vCPUs (Intel Xeon)."]}